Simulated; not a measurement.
{"subject": "Diffusion of one Ru adatom on Cu(111) with Au in a quarter of its top layer", "series": ["Adatoms on Cu(111) with Au in a quarter of its top layer, in which the adatom changes", "Ru adatoms on Cu(111), with a solute in a quarter of its top layer, in which the solute changes"], "substrate": "The cell has Au₄Cu₆₀ and one adatom, in 10.07 × 10.07 Å at 60°, and is 21.7 Å high. It was cut from the fcc crystal (a = 3.561 Å in r²SCAN+rVV10), with close-packed rows along x, and its lowest 32 atoms are held. The added element's arrangement is a chosen model, p(2×2), and wasn't compared with others, such as mixed, clustered or misfitted ones. The clean slab was relaxed in each semilocal method, also from one random shake, which found nothing lower by over 0.02 eV. No other reconstruction was tried, whatever the real face does.", "method": {"r²SCAN+rVV10": "Plane-wave PAW in the DFT code, with a cutoff of 450 eV (the middle of a smooth one), 3 × 3 k-points centred on Γ, Gaussian smearing of 0.15 eV extrapolated to zero, and a dipole correction. Spin is collinear, with a free moment. Each site and saddle is converged to 0.03 eV/Å on DFT's own forces, and each saddle's DFT curvature along its path is negative or nearly zero, unless a doubt says otherwise. Forces had an SCF tolerance of 1e-6 eV an atom, which is looser than the default. Each energy had the default, and the program's search for lower electronic states.", "PBEsol": "Converged in the same way at its own lattice constant (+0.1%), with a cutoff of 420 eV. Its points began at r²SCAN+rVV10's, and it had no search of its own for other sites or paths.", "RPBE": "Converged in the same way at its own lattice constant (+3.2%), with a cutoff of 420 eV. Its points began at r²SCAN+rVV10's, and it had no search of its own for other sites or paths.", "search": "The learned potential PET-MAD-S v1.6.0 and then PET-OMat-S v1.0.0, corrected to this case's 20 r²SCAN+rVV10 points, proposed the structures. From 10 unlike places it found 2 sites and traced 2 paths between sites, and 6 exchanges with one surface atom, of which DFT followed the lowest if it came within about 0.6 eV of the hops. Every energy here is DFT's, but which sites a saddle joins, and the stability of each point in other directions, rest on that corrected potential. An exchange that DFT didn't follow can still end far below the adatom's lowest site.", "left_out": "The energies have no zero-point or thermal part, and no spin–orbit coupling. The cell is neutral, and the surface has no defects but those named."}, "known_errors": ["No measurement on a strained, capped, alloyed or partly covered metal was compared. Against 87 measured barriers on flat faces, mostly of metals, r²SCAN+rVV10's median error is 26% (0.08 eV), more often too high than too low, which misses our mark of 20%. Between cases that share an adatom or a substrate and differ by over 0.1 eV, it has the right order in 169 of 186 pairs, with a mean error of 47% of the mean difference. The measurements have errors too, and those of different laboratories sometimes differ severalfold. On the 67 that all three have, the median errors are 25% in r²SCAN+rVV10, 26% in PBEsol and 19% in RPBE.", "Against 26 measured adsorption energies of metal atoms, nearly all on metals, r²SCAN+rVV10's median error is 26% (0.53 eV; always guessing the measured median gives 15%), and it binds too strongly in 21. That misses our mark of 10%.", "A harder search from other starts, begun on another potential, was made for 24 random cases of this sort. It changed none of 31 barriers by over 0.03 eV, and 2 more had a value in only one of the searches. Rearranged structures are only met by chance, and it met one over 0.1 eV below the usual search's lowest in 1 of those cases. In one its lowest site was 1.6 eV (20%) higher.", "In 15 random cases on flat metals, two more layers with a finer k-mesh and more vacuum changed barriers by a mean of 0.01 eV (2% of their mean size) and at most 0.03 eV, and adsorption energies by a mean of 0.04 eV (1% or less of their mean size) and at most 0.14 eV. In 1 case the larger cell gave no barrier. In one more the two cells' lowest sites were unlike structures, 2.8 eV apart.", "In 11 random cases on flat metals, a wider cell changed barriers by a mean of 0.01 eV (3% of their mean size) and at most 0.07 eV, and adsorption energies by a mean of 0.04 eV (1% of their mean size) and at most 0.11 eV. In one more the two cells' lowest sites were unlike structures, 1.1 eV apart."], "meanings": "An adsorption energy is from the clean slab and the free atom, and is negative where the atom binds. A barrier for hopping is the highest saddle on the lowest route that was found from the adatom's lowest site to a copy of it, less that site's energy. A structure counts as rearranged, and not as a site, if an atom of the slab has left its place, or if the adatom lies over 2 Å below where it would touch the slab from above (by covalent radii).", "energies_eV": {"barrier for hopping, in the easiest direction": {"r²SCAN+rVV10": 0.329, "PBEsol": 0.314, "RPBE": 0.324}, "adsorption energy": {"r²SCAN+rVV10": -3.461, "PBEsol": -3.888, "RPBE": -2.701}}, "agreement_between_methods": ["The barrier for hopping spans 0.015 eV among these 3 methods, or 5% of their mean size.", "The adsorption energy spans 1.187 eV among these 3 methods, or 35% of their mean size.", "They agree on the sign of each energy that more than one of them gives."], "rates_per_second": {"about": "At 25, 100, 250 and 400 °C, for crossing one copy of that saddle from the site that its barrier counts from, by transition-state theory with no tunnelling or recrossing. Every method takes r²SCAN+rVV10's prefactors, which treat the adatom alone, on a held slab, as a quantum harmonic oscillator. The prefactors haven't been checked against measurements, and an error of 0.1 eV in a barrier changes a rate 49-fold at 25 °C and 5.6-fold at 400 °C.", "hopping, in the easiest direction": {"prefactor": "2.9e12, 2.9e12, 2.9e12, 2.9e12 (from vibrations of 2.0, 2.5 and 4.9 THz at the site, and 1.6 and 5.3 THz across the saddle)", "r²SCAN+rVV10": "7.9e6, 1.0e8, 1.9e9, 9.9e9", "PBEsol": "1.4e7, 1.6e8, 2.7e9, 1.3e10", "RPBE": "9.6e6, 1.2e8, 2.2e9, 1.1e10", "fastest_over_slowest": "1.8, 1.6, 1.4, 1.3"}}, "routes_in_r²SCAN+rVV10": {"barrier for hopping, in the easiest direction": "Routes of this height span the whole plane. On the corrected potential one of them has 3 moves, of 2.7, 0.5 and 2.7 Å, and advances by (-2.5, 4.4) Å."}, "sites_and_saddles_in_r²SCAN+rVV10": {"lowest site": {"place": "0.2 Å from an fcc hollow (above no atom of the second layer)", "nearest_neighbours_A": "1 Cu at 2.43, 1 Cu at 2.44, 1 Cu at 2.51", "height_over_the_clean_slab's_outermost_atom_A": 1.64, "most_displaced_atom_of_the_slab": "Au, by 0.19 Å", "adatom's_Bader_charge_e": 0.2, "adatom's_Hirshfeld_moment_muB": 2.57, "cell's_moment_muB": 2.88, "change_in_the_work_function_eV": -0.54, "atoms_around_the_adatom_A": "Ru 0.00 0.00 0.00; Cu -0.16 1.44 -1.96; Cu 1.17 -0.87 -1.95; Cu -1.44 -0.84 -1.87; Au 2.34 1.34 -1.45; Au -2.67 1.36 -1.53; Au -0.16 -3.00 -1.53; Cu 1.11 0.63 -3.93; Cu 1.12 3.55 -1.85; Cu 3.63 -0.81 -1.85"}, "saddle of the hop": {"energy_over_the_lowest_site_eV": 0.329, "place": "the site atop an atom", "nearest_neighbours_A": "1 Cu at 2.30", "height_over_the_clean_slab's_outermost_atom_A": 1.71, "most_displaced_atom_of_the_slab": "Cu, by 0.39 Å", "adatom's_Bader_charge_e": 0.25, "adatom's_Hirshfeld_moment_muB": 2.66, "cell's_moment_muB": 2.96, "change_in_the_work_function_eV": -0.57, "adatom's_rough_share_of_the_motion_along_the_path": 0.92, "atoms_around_the_adatom_A": "Ru 0.00 0.00 0.00; Cu 0.00 0.01 -2.30; Au 2.49 0.02 -1.47; Au -2.49 0.02 -1.47; Cu -1.25 -2.14 -1.85; Cu 1.25 -2.14 -1.85; Cu 1.23 2.18 -1.84; Cu -1.24 2.18 -1.85"}, "other site 1": {"energy_over_the_lowest_site_eV": 0.011, "place": "0.3 Å from an hcp hollow (above an atom of the second layer)", "nearest_neighbours_A": "2 Cu at 2.43, 1 Cu at 2.53", "height_over_the_clean_slab's_outermost_atom_A": 1.65, "most_displaced_atom_of_the_slab": "Au, by 0.20 Å", "adatom's_Bader_charge_e": 0.2, "adatom's_Hirshfeld_moment_muB": 2.56, "cell's_moment_muB": 2.82, "change_in_the_work_function_eV": -0.55, "atoms_around_the_adatom_A": "Ru 0.00 0.00 0.00; Cu -1.33 0.50 -1.97; Cu 1.34 0.50 -1.97; Cu 0.01 -1.72 -1.85; Au 0.01 2.62 -1.45; Au -2.51 -1.71 -1.55; Au 2.53 -1.71 -1.56; Cu 0.01 -0.25 -3.94; Cu -2.51 2.67 -1.86; Cu 2.52 2.67 -1.86"}}, "clean_surface": {"work_function_eV": {"r²SCAN+rVV10": 5.05, "PBEsol": 5.06, "RPBE": 4.75}, "top_layer's_d_band_centre_from_the_Fermi_level_eV": {"r²SCAN+rVV10": {"Au": -4.49, "Cu": -2.69}}}, "free_atom": {"moment_muB": {"r²SCAN+rVV10": 4.0, "PBEsol": 4.0, "RPBE": 4.0}}, "run_times": ["r²SCAN+rVV10 relaxation of a bulk metal in the DFT code (1 atoms): 8 s on 8 vCPUs (AMD EPYC).", "r²SCAN+rVV10 relaxation of a clean slab (64 atoms): 315 s on 16 vCPUs (AMD EPYC).", "search for sites and paths on the learned potential PET-MAD-S v1.6.0 (65 atoms): 217 s on 8 vCPUs (Intel Xeon).", "r²SCAN+rVV10 single points that steer the search in the DFT code, 8 runs (65 atoms): 87 to 248 s each on 16 vCPUs (AMD EPYC, Intel Xeon).", "search for sites and paths on the learned potential PET-OMat-S v1.0.0, corrected to the DFT points so far, 3 runs (65 atoms): 195 to 350 s each on 8 vCPUs (AMD EPYC, Intel Xeon).", "r²SCAN+rVV10 points that settle a minimum, and its search for lower states, in the DFT code, 2 runs (65 atoms): 318 to 365 s each on 16 vCPUs (AMD EPYC).", "r²SCAN+rVV10 points that settle a saddle, and its search for lower states, in the DFT code (65 atoms): 477 s on 16 vCPUs (AMD EPYC).", "r²SCAN+rVV10 single point of a clean slab, with the search for lower states, in the DFT code (64 atoms): 430 s on 16 vCPUs (Intel Xeon).", "r²SCAN+rVV10 states of a free atom in the DFT code (1 atoms): 40 s on 8 vCPUs (AMD EPYC).", "r²SCAN+rVV10 single points for the adatom's vibrations in the DFT code, 2 runs (65 atoms): 370 to 769 s each on 16 vCPUs (AMD EPYC, Intel Xeon).", "PBEsol relaxation of a bulk metal in the DFT code (1 atoms): 7 s on 8 vCPUs (AMD EPYC).", "PBEsol relaxation of a clean slab, 2 runs (64 atoms): 57 to 538 s each on 16 vCPUs (Intel Xeon).", "PBEsol single point of a clean slab, with the search for lower states, in the DFT code (64 atoms): 244 s on 16 vCPUs (AMD EPYC).", "PBEsol states of a free atom in the DFT code (1 atoms): 14 s on 8 vCPUs (AMD EPYC).", "PBEsol points that settle a minimum, and its search for lower states, in the DFT code, 2 runs (65 atoms): 282 to 377 s each on 16 vCPUs (AMD EPYC, Intel Xeon).", "PBEsol points that settle a saddle, and its search for lower states, in the DFT code (65 atoms): 338 s on 16 vCPUs (AMD EPYC).", "RPBE relaxation of a bulk metal in the DFT code (1 atoms): 6 s on 8 vCPUs (AMD EPYC).", "RPBE relaxation of a clean slab, 2 runs (64 atoms): 57 to 257 s each on 16 vCPUs (Intel Xeon).", "RPBE single point of a clean slab, with the search for lower states, in the DFT code (64 atoms): 231 s on 16 vCPUs (Intel Xeon).", "RPBE states of a free atom in the DFT code (1 atoms): 16 s on 8 vCPUs (AMD EPYC).", "RPBE points that settle a minimum, and its search for lower states, in the DFT code, 2 runs (65 atoms): 208 to 516 s each on 16 vCPUs (AMD EPYC, Intel Xeon).", "RPBE points that settle a saddle, and its search for lower states, in the DFT code (65 atoms): 832 s on 16 vCPUs (Intel Xeon)."]}